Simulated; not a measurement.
{"material": "amorphous SiO₂/largely crystalline HfO₂ with an oxide layer of 75% Zr and 25% Na", "family": "dipole layers between amorphous silica and largely crystalline hafnia", "design": {"dopant": "Zr", "codopant": "Na", "share": 25}, "added_cations_1e14_per_cm2": {"Na": 1.81, "Zr": 5.44}, "method": "Learned potentials made this structure. NEP89 quenched the two films, and PET-MAD relaxed them, and then, with every mass set to 25 u, melted the middle of the stack at 5000 K, held it at 3200 K for 4.5 ps, cooled it to 1400 K in 9 ps and then to 100 K, and relaxed it. r²SCAN at 500 eV (PAW, Γ point, dipole correction) then relaxed it for up to 12 steps, towards 0.12 eV/Å. Atoms tagged 0 stayed where the potentials put them, and those tagged 2 moved as one body. The undoped stacks' and crystalline oxides' values were calculated beforehand in the DFT code, with the same PAW files. A threshold shift is the vacuum step of a blank, which is the same stack with a layer of HfO₂, less this stack's.", "check_against_measurements": "This method missed its check: for six elements, differences between mean shifts were 0.32 V off, where 0.25 was allowed and predicting no change gives 0.44. That supports a large change's direction, and not its size. The other quantities are unchecked. No measured shift was compared for Na. No measured shift was compared for Zr.", "limits": "There is no silicon channel, gate metal or fixed charge, and the layer was put at the interface by hand. The potentials have no explicit long-range electrostatics. PET-MAD's energies favour large dipoles more than r²SCAN's do, so it probably exaggerates differences between layers. The slab's free faces can set its gap. The melt's height is fixed by an assumed volume for each oxide, which the added thickness mostly repeats.", "note": "This is one small glass. Its step scatters from glass to glass by 0.6 to 1.2 V, depending on the layer, so only the mean of many is a prediction. A state's shares are as the DFT code divides it among the atoms, and another division would give other shares.", "zero_of_the_shifts": "The blank only adds HfO₂ to HfO₂, which should shift nothing, yet its vacuum step lies 0.26 ± 0.05 V from that of the stack with no layer, for an unknown cause. So the zero of these shifts is unsure by about that much, and those from the blank were mostly more negative than the measured ones.", "threshold_shift_of_all_cells_V": {"mean": -0.462, "standard_error": 0.076, "cells": 128, "mean_from_the_stack_with_no_layer": -0.198}, "r2SCAN": {"vacuum_step_hafnia_less_silica_eV": 0.311, "slab_gap_eV": 3.277, "highest_filled_state_shares": {"Si": 0.0, "O": 0.94, "Hf": 0.06, "Zr": 0.0, "Na": 0.0}, "lowest_empty_state_shares": {"Si": 0.03, "O": 0.37, "Hf": 0.03, "Zr": 0.55, "Na": 0.02}, "threshold_shift_V": -1.471, "largest_force_left_eV_per_angstrom": 0.067, "dopants": {"Na": {"effective_coordination_number": 4.85, "oxygen_bond_angstrom": 2.424, "share_of_its_oxygens_on_Si": 0.73, "share_of_its_oxygens_on_Hf": 0.27}, "Zr": {"effective_coordination_number": 4.89, "oxygen_bond_angstrom": 2.057, "share_of_its_oxygens_on_Si": 0.52, "share_of_its_oxygens_on_Hf": 0.43}}, "Si_O_Si_bridges": 38, "oxygens_on_one_Si": 20, "O_O_bonds": 0}, "structure_from_the_learned_potentials": {"cell_angstrom": [10.5, 10.5, 29.0], "elements": "Si Si O O Si O Si O Si Si O O O O O O Si O O Si O O Si O O O O O Si O O O O Si O O Si Si O O Si O Si Si O O Si Si O O O O O O Si O O O O O O O Si O O Si O Si Si O O Si O O O O O O Hf O Hf O O O Hf O O O O O O O Hf O O Hf O O O Hf O Hf Hf Hf Hf O Hf O Hf Hf O Hf O O O O O Hf O O Hf Hf O O Hf Hf O O O O O O O O O Hf Hf O O O Hf O Hf Hf O O Zr Zr Zr Na O O Na O O Zr Zr O O O O O O O Zr", "tags": "010100001110000111011110010011111110011000011100010101100011100111101110222111122111211111221222111121221221211221212112212121111211122211211112111111111111111111111", "positions_angstrom": [[4.026, 0.804, 5.998], [6.348, 4.087, 14.744], [7.85, 9.579, 5.152], [8.037, 5.992, 9.9], [6.425, 9.243, 5.91], [7.815, 1.216, 8.366], [9.622, 6.257, 5.827], [5.628, 2.714, 8.645], [6.483, 8.895, 10.332], [2.809, 2.548, 10.674], [7.403, 3.137, 13.914], [0.784, 2.546, 5.307], [5.471, 4.987, 5.358], [0.204, 5.222, 5.127], [9.85, 6.064, 7.446], [6.065, 7.635, 9.463], [7.101, 2.321, 9.324], [1.986, 9.46, 8.94], [6.724, 6.075, 7.419], [6.654, 6.2, 9.02], [6.842, 5.153, 15.863], [3.444, 3.837, 9.911], [8.817, 4.554, 10.121], [9.876, 7.841, 5.48], [8.093, 5.905, 5.318], [3.187, 9.885, 11.64], [2.8, 4.302, 5.246], [1.184, 4.244, 7.32], [4.3, 5.998, 13.723], [7.114, 2.007, 10.905], [1.38, 6.631, 8.665], [2.119, 1.644, 9.501], [3.908, 6.063, 15.307], [4.695, 4.008, 8.923], [5.609, 5.138, 9.618], [3.598, 0.368, 7.532], [8.024, 10.09, 8.276], [1.406, 8.039, 9.574], [6.876, 8.415, 11.85], [4.524, 2.376, 5.842], [1.084, 0.961, 5.61], [5.212, 10.276, 5.526], [9.383, 9.387, 5.722], [6.72, 9.462, 13.143], [8.246, 2.721, 17.394], [4.078, 1.761, 11.327], [1.238, 4.073, 5.708], [2.177, 0.593, 8.32], [4.113, 4.438, 7.499], [4.588, 0.189, 15.716], [6.049, 7.687, 5.511], [2.186, 7.336, 10.873], [2.629, 0.649, 5.13], [7.95, 9.476, 9.793], [9.484, 3.725, 17.167], [6.734, 9.429, 7.512], [9.28, 9.691, 7.327], [1.032, 0.646, 7.198], [8.112, 3.59, 9.056], [10.434, 4.737, 9.773], [10.452, 8.473, 10.189], [10.432, 10.447, 5.029], [4.257, 4.004, 5.942], [5.713, 5.188, 13.599], [3.275, 5.276, 12.719], [4.524, 0.224, 11.552], [5.468, 10.493, 12.875], [0.467, 5.274, 8.34], [2.816, 5.185, 16.194], [1.001, 6.907, 13.188], [0.574, 9.567, 12.796], [6.55, 6.152, 5.825], [5.471, 9.828, 23.159], [7.937, 8.409, 21.817], [2.921, 9.952, 23.272], [4.311, 9.628, 19.12], [2.048, 6.393, 19.548], [0.234, 1.129, 21.333], [4.33, 1.289, 19.369], [10.444, 9.98, 23.315], [9.773, 1.405, 22.963], [3.505, 4.727, 17.556], [0.218, 8.215, 21.277], [9.667, 4.423, 15.69], [9.54, 4.743, 22.83], [7.999, 10.2, 16.719], [10.389, 8.497, 15.431], [0.493, 4.582, 13.597], [9.558, 0.41, 18.744], [10.371, 5.426, 20.989], [3.032, 6.609, 23.2], [7.961, 4.557, 21.646], [7.685, 0.947, 18.159], [0.536, 3.068, 23.109], [8.406, 6.435, 23.29], [6.692, 10.013, 21.589], [7.578, 6.877, 19.765], [0.225, 7.977, 18.576], [5.242, 5.248, 21.082], [0.67, 3.069, 14.954], [5.5, 1.353, 21.354], [5.886, 8.277, 18.984], [4.176, 8.291, 22.711], [1.866, 3.064, 21.583], [9.755, 9.183, 17.288], [2.688, 8.318, 21.297], [1.577, 10.015, 21.666], [2.9, 1.514, 17.878], [4.228, 1.105, 22.963], [0.896, 1.307, 18.623], [4.401, 6.991, 19.036], [9.598, 8.084, 22.867], [0.346, 6.495, 23.171], [5.516, 8.277, 21.089], [2.766, 4.856, 21.356], [8.564, 6.744, 14.295], [5.753, 1.795, 23.971], [3.736, 5.12, 19.484], [1.723, 10.115, 19.561], [8.623, 3.015, 23.671], [6.902, 6.383, 21.773], [9.541, 6.481, 19.31], [8.011, 0.925, 22.242], [1.163, 2.917, 19.732], [4.295, 4.992, 22.865], [10.452, 6.41, 14.849], [0.673, 0.043, 16.782], [0.319, 2.731, 17.033], [5.791, 8.035, 16.918], [3.452, 3.069, 23.034], [6.956, 10.034, 19.553], [8.602, 7.365, 17.249], [2.539, 9.267, 14.507], [5.524, 6.821, 23.147], [2.706, 1.2, 21.442], [1.659, 6.519, 21.602], [7.305, 7.084, 15.822], [9.552, 4.856, 18.294], [5.984, 4.348, 23.651], [3.951, 3.145, 19.87], [4.269, 8.766, 15.591], [4.24, 7.6, 13.412], [2.597, 8.317, 18.89], [6.813, 2.862, 22.732], [2.98, 8.391, 16.995], [9.721, 1.1, 11.162], [1.494, 5.195, 11.997], [3.718, 1.951, 16.085], [2.38, 8.405, 12.658], [7.553, 5.988, 12.437], [8.83, 4.085, 11.646], [2.595, 3.769, 15.4], [6.725, 1.082, 15.205], [6.48, 8.672, 14.514], [8.058, 10.399, 12.973], [0.825, 10.322, 14.774], [9.608, 9.751, 11.497], [5.426, 10.097, 10.318], [5.277, 3.031, 15.332], [10.057, 1.646, 14.027], [1.419, 5.968, 16.177], [5.717, 1.572, 18.058], [1.72, 3.185, 11.645], [2.075, 1.447, 14.946], [8.524, 2.183, 12.466]]}, "structure_after_r2SCAN": {"cell_angstrom": [10.5, 10.5, 29.0], "elements": "Si Si O O Si O Si O Si Si O O O O O O Si O O Si O O Si O O O O O Si O O O O Si O O Si Si O O Si O Si Si O O Si Si O O O O O O Si O O O O O O O Si O O Si O Si Si O O Si O O O O O O Hf O Hf O O O Hf O O O O O O O Hf O O Hf O O O Hf O Hf Hf Hf Hf O Hf O Hf Hf O Hf O O O O O Hf O O Hf Hf O O Hf Hf O O O O O O O O O Hf Hf O O O Hf O Hf Hf O O Zr Zr Zr Na O O Na O O Zr Zr O O O O O O O Zr", "tags": "010100001110000111011110010011111110011000011100010101100011100111101110222111122111211111221222111121221221211221212112212121111211122211211112111111111111111111111", "positions_angstrom": [[4.026, 0.804, 5.998], [6.222, 4.17, 14.715], [7.85, 9.579, 5.152], [8.008, 6.033, 9.878], [6.425, 9.243, 5.91], [7.815, 1.216, 8.366], [9.622, 6.257, 5.827], [5.628, 2.714, 8.645], [6.412, 8.927, 10.311], [2.748, 2.591, 10.665], [7.287, 3.222, 13.887], [0.784, 2.546, 5.307], [5.471, 4.987, 5.358], [0.204, 5.222, 5.127], [9.85, 6.064, 7.446], [6.004, 7.664, 9.433], [7.097, 2.327, 9.322], [1.973, 9.467, 8.924], [6.724, 6.075, 7.419], [6.616, 6.232, 9.015], [6.719, 5.225, 15.841], [3.427, 3.841, 9.885], [8.777, 4.591, 10.104], [9.876, 7.841, 5.48], [8.093, 5.905, 5.318], [3.139, 9.893, 11.578], [2.8, 4.302, 5.246], [1.184, 4.244, 7.32], [4.176, 6.077, 13.709], [7.075, 2.038, 10.899], [1.366, 6.64, 8.656], [2.096, 1.662, 9.482], [3.789, 6.16, 15.292], [4.692, 4.004, 8.925], [5.592, 5.151, 9.611], [3.598, 0.368, 7.532], [8.024, 10.09, 8.276], [1.359, 8.058, 9.568], [6.74, 8.437, 11.836], [4.524, 2.376, 5.842], [1.084, 0.961, 5.61], [5.212, 10.276, 5.526], [9.383, 9.387, 5.722], [6.637, 9.505, 13.115], [8.027, 2.877, 17.334], [3.998, 1.795, 11.344], [1.238, 4.073, 5.708], [2.177, 0.593, 8.32], [4.113, 4.438, 7.499], [4.425, 0.301, 15.708], [6.049, 7.687, 5.511], [2.088, 7.349, 10.882], [2.629, 0.649, 5.13], [7.9, 9.481, 9.791], [9.273, 3.882, 17.137], [6.734, 9.429, 7.512], [9.28, 9.691, 7.327], [1.032, 0.646, 7.198], [8.095, 3.607, 9.044], [10.394, 4.762, 9.762], [10.401, 8.531, 10.143], [10.432, 10.447, 5.029], [4.257, 4.004, 5.942], [5.595, 5.278, 13.574], [3.137, 5.325, 12.745], [4.461, 0.259, 11.521], [5.405, 10.556, 12.843], [0.467, 5.274, 8.34], [2.67, 5.314, 16.177], [0.855, 7.006, 13.156], [0.52, 9.693, 12.756], [6.55, 6.152, 5.825], [5.252, 9.997, 23.129], [7.717, 8.578, 21.786], [2.702, 10.121, 23.242], [4.095, 9.784, 19.112], [1.823, 6.551, 19.509], [0.011, 1.314, 21.292], [4.129, 1.45, 19.358], [10.225, 10.148, 23.285], [9.553, 1.574, 22.932], [3.349, 4.862, 17.539], [-0.003, 8.377, 21.243], [9.523, 4.58, 15.668], [9.32, 4.912, 22.799], [7.769, 10.342, 16.682], [10.241, 8.635, 15.389], [0.359, 4.663, 13.589], [9.334, 0.557, 18.679], [10.147, 5.604, 20.952], [2.813, 6.778, 23.17], [7.741, 4.726, 21.615], [7.461, 1.098, 18.106], [0.317, 3.237, 23.078], [8.186, 6.604, 23.26], [6.473, 10.182, 21.559], [7.39, 7.064, 19.714], [0.037, 8.159, 18.529], [5.03, 5.408, 21.052], [0.533, 3.182, 14.981], [5.281, 1.522, 21.323], [5.668, 8.43, 18.971], [3.956, 8.46, 22.68], [1.646, 3.233, 21.553], [9.556, 9.349, 17.242], [2.469, 8.487, 21.266], [1.358, 10.184, 21.636], [2.692, 1.65, 17.874], [4.008, 1.274, 22.933], [0.689, 1.468, 18.614], [4.198, 7.139, 19.016], [9.378, 8.253, 22.837], [0.126, 6.664, 23.141], [5.299, 8.436, 21.057], [2.547, 5.025, 21.325], [8.412, 6.87, 14.261], [5.534, 1.964, 23.94], [3.518, 5.276, 19.469], [1.502, 10.279, 19.534], [8.404, 3.184, 23.641], [6.682, 6.552, 21.742], [9.353, 6.65, 19.268], [7.792, 1.094, 22.211], [0.979, 3.093, 19.684], [4.076, 5.161, 22.834], [10.297, 6.554, 14.834], [0.488, 0.184, 16.746], [0.102, 2.87, 17.024], [5.632, 8.127, 16.895], [3.232, 3.238, 23.003], [6.719, 10.224, 19.511], [8.466, 7.489, 17.172], [2.425, 9.358, 14.478], [5.305, 6.99, 23.116], [2.486, 1.369, 21.411], [1.44, 6.688, 21.571], [7.139, 7.168, 15.797], [9.341, 5.001, 18.274], [5.764, 4.517, 23.62], [3.759, 3.303, 19.86], [4.129, 8.88, 15.599], [4.122, 7.67, 13.371], [2.381, 8.478, 18.872], [6.594, 3.031, 22.701], [2.82, 8.543, 16.981], [9.654, 1.176, 11.149], [1.361, 5.26, 12.005], [3.593, 2.076, 16.12], [2.272, 8.479, 12.651], [7.443, 6.027, 12.428], [8.769, 4.153, 11.635], [2.434, 3.888, 15.408], [6.527, 1.164, 15.145], [6.361, 8.759, 14.499], [7.997, 10.406, 12.924], [0.721, 10.435, 14.758], [9.56, 9.829, 11.469], [5.377, 10.15, 10.281], [5.128, 3.13, 15.271], [9.935, 1.756, 13.996], [1.291, 6.124, 16.136], [5.464, 1.738, 17.98], [1.644, 3.254, 11.595], [1.937, 1.564, 14.971], [8.465, 2.259, 12.485]]}, "run_times": ["melt and quench of 2 cells with the learned potential PET-MAD, 64 runs (165 atoms): 2,110 to 6,546 s each on 4 vCPUs (AMD EPYC, Intel Xeon).", "r²SCAN relaxation, 128 runs (165 atoms): 109 to 1,124 s each on 16 vCPUs (AMD EPYC, Intel Xeon).", "HSE06 single point, 4 runs (165 atoms): 453 to 757 s each on 16 vCPUs (AMD EPYC)."]}